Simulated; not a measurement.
{"formula": "C6H9ClCuN2O4", "space_group": "P-1", "property": "effective masses", "method": {"name": "r²SCAN+rVV10 without spin–orbit coupling or phonons, as the bare bands' conductivity masses, averaged over each edge's carriers at 300 K", "program": "The DFT code and BoltzTraP2 26.3.1", "known_error": "We have no test on magnets or on bands as narrow as its electrons' and holes', whose masses depend strongly on the functional, and whose real carriers often hop as small polarons."}, "notes": ["A carrier's mass is the harmonic mean over directions.", "The distance to the next band is the least at one k-point, among the states within 0.1 eV of the edge.", "The moments are held in their order, which a real crystal may have lost at 300 K. Another order, even of nearly the same energy, can halve or double a heavy mass.", "Values are capped at 50 mₑ. A heavier mass is only rough, and the interpolation's noise can make it far too light.", "Coordinates of k are in the reciprocal axes of the conventional cell.", "The remaining notes are on the crystal's structure and ground state.", "r²SCAN binds monovalent Cu in oxides too weakly against divalent Cu and the metal, by about 0.1 eV for each Cu atom in our test against measurement. So it makes Cu₂O unstable against CuO and Cu, though the real one is stable. r²SCAN binds monovalent Cu in halides too weakly against divalent Cu and the metal, by 0.3 to 0.5 eV for each Cu atom in our tests against measurement. So it makes the real CuCl, CuBr and CuI unstable, and halides with less Cu too stable.", "Without a U, the gap in r²SCAN+rVV10 of a compound with moments on an open d shell can be several times too narrow.", "r²SCAN+rVV10 can choose the wrong magnetic order, or give one to a crystal that really has none."], "caution": "Some of these results are doubtful; see the notes after them.", "structure": {"cell": {"a": 3.818, "b": 10.968, "c": 11.37, "alpha": 113.76, "beta": 95.94, "gamma": 96.25}, "sites": [["N", "2i", 0.065, 0.0647, 0.2462], ["N", "2i", 0.264, 0.3115, 0.2413], ["H", "2i", 0.0463, 0.1052, 0.7512], ["H", "2i", 0.1044, 0.7687, 0.2526], ["H", "2i", 0.2764, 0.9859, 0.9251], ["H", "2i", 0.2644, 0.616, 0.0804], ["H", "2i", 0.264, 0.1218, 0.5088], ["H", "2i", 0.3117, 0.7946, 0.4888], ["H", "2i", 0.4113, 0.2954, 0.7985], ["H", "2i", 0.3974, 0.6355, 0.5856], ["H", "2i", 0.4482, 0.9699, 0.5928], ["Cu", "2i", 0.3379, 0.4806, 0.2172], ["C", "2i", 0.0206, 0.2161, 0.1462], ["C", "2i", 0.0768, 0.9077, 0.8503], ["C", "2i", 0.1429, 0.7456, 0.9566], ["C", "2i", 0.3065, 0.1601, 0.3418], ["C", "2i", 0.4063, 0.2857, 0.3388], ["C", "2i", 0.4646, 0.1282, 0.4485], ["O", "2i", 0.0259, 0.6235, 0.9401], ["O", "2i", 0.0894, 0.1798, 0.7247], ["O", "2i", 0.376, 0.8254, 0.0451], ["O", "2i", 0.3689, 0.6316, 0.169], ["Cl", "2i", 0.1598, 0.4298, 0.6342]], "relaxed_in": "r²SCAN+rVV10", "starting_structure": "a measured one from the Crystallography Open Database"}, "values": {"electron_mass_mₑ": "over 50", "electron_masses_by_direction_mₑ": {"at 10° from the normal to the bc plane": "over 50", "at 16° from the normal to the ab plane": "over 50", "at 9° from b": "over 50"}, "electron_density_of_states_mass_mₑ": 24, "effective_density_of_conduction_states_at_300_K_per_cm3": 3e+21, "conduction_bottom_at": "zone-boundary point k = (−0.5, 0.5, 0.5)", "distance_to_the_next_conduction_band_of_its_spin_eV": 0.63, "hole_mass_mₑ": 4.3, "hole_masses_by_direction_mₑ": {"along a": 1.4, "at 7° from the normal to the ab plane": "over 50", "at 9° from b": "over 50"}, "hole_density_of_states_mass_mₑ": 6.5, "effective_density_of_valence_states_at_300_K_per_cm3": 4.1e+20, "valence_top_at": "zone-boundary point k = (0, 0, 0.5)", "distance_to_the_next_valence_band_of_its_spin_eV": 0.06}, "ground_state": {"method": "r²SCAN+rVV10", "program": "dft", "energy_above_hull_meV_per_atom": 181, "magnetic_order": "antiferromagnetic"}, "notes_on_the_results": {"notes": ["Electrons, whose edge lies at the zone-boundary point k = (−0.5, 0.5, 0.5): 170 mₑ at 10° from the normal to the bc plane, 520 at 16° from the normal to the ab plane and 1200 at 9° from b, with a harmonic mean of 350. Their density-of-states mass, with all bands and valleys, is 24.0 mₑ. At the edge's own wavevector, the next band of its spin lies 0.84 eV higher. Among the states within 0.1 eV of the edge, that vertical distance falls to about 0.63 eV.", "Holes, whose edge lies at the zone-boundary point k = (0, 0, 0.5): 1.44 mₑ along a, 280 at 7° from the normal to the ab plane and 760 at 9° from b, with a harmonic mean of 4.28. Their density-of-states mass, with all bands and valleys, is 6.47 mₑ. At the edge's own wavevector, the next band of its spin lies 0.15 eV lower. Among the states within 0.1 eV of the edge, that vertical distance falls to about 0.06 eV.", "HSE06 puts the conduction bottom at zone-boundary point k = (0, 0, 0.5), so the electrons' masses may differ from these.", "The gap of these bands, 1.64 eV, is well under HSE06's, 3.74, but HSE06 can overstate the gaps of such compounds, so either may be the nearer.", "The remaining notes are on the crystal's structure and ground state.", "Its volume ends 7% smaller than in the measured structure from which it began. The calculation leaves out thermal and zero-point expansion."]}, "run_times": {"this_property": ["r²SCAN+rVV10 single point with band energies, 4 runs (46 atoms, 90 k-points, spin-polarised): from 1.7 min (bands at 74 k-points) to 4.5 min (bands at 320 k-points) on 16 vCPUs (AMD EPYC), summing to 12 min.", "BoltzTraP2, band interpolation and Boltzmann transport (46 atoms, 8 bands, 265 irreducible k-points): 4 s on 4 vCPUs (AMD EPYC).", "Together these used 3.1 vCPU-hours."]}}